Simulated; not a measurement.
{"formula": "C10H12La2O16", "space_group": "P2_1/c", "property": "point defect", "of": {"defect": "H vacancy", "site": ["H", "4e", 0.2951, 0.7168, 0.0109]}, "method": {"name": "r²SCAN+rVV10 supercell at one k-point, searched from several starting structures in PBEsol, corrected for its size, and set against HSE06's band edges", "program": "VASP 6.6.1, with our DFT code for the band edges and the permittivity, and pydefect 0.10.1 for the correction"}, "notes": ["The remaining notes are on the crystal's structure and ground state.", "The gap in r²SCAN+rVV10 is typically 20 to 30% too narrow, by our tests."], "caution": "Some of these results are doubtful; see the notes after them.", "values": {"host_band_gap_eV": 5.54, "stable_charges": [1, 0, -1], "transition_levels": [{"charges": "+1/0", "above_valence_band_eV": 1.44, "below_conduction_band_eV": 4.1}, {"charges": "0/-1", "above_valence_band_eV": 3.67, "below_conduction_band_eV": 1.87}], "formation_energy_with_fermi_level_at_valence_band_top_eV": {"+1": -0.35, "0": 1.09, "-1": 4.75}, "formation_energy_with_fermi_level_in_mid_gap_eV": 1.09, "growth_for_these_energies": {"chemical_potentials_from_elements_at_0_K_eV": {"H": -0.56}, "in_equilibrium_with": ["the phases into which the crystal would decompose, in its place", "elemental C", "solid CO₂ from the Materials Project", "solid H₂O from the Materials Project"]}, "unpaired_electrons": {"+1": 0, "0": 1, "-1": 0}, "capture_of_a_carrier": {"charge_before": -1, "captures": "hole", "zero_phonon_line_eV": 3.67, "relaxation_energy_eV": null, "mean_phonon_energy_meV": null, "huang_rhys_factor": null, "classical_barrier_to_nonradiative_capture_eV": null, "emission_peak_if_radiative_eV": null, "emission_width_at_300_K_eV": null}}, "structure": {"cell": {"a": 6.924, "b": 17.333, "c": 6.827, "beta": 104.97}, "sites": [["La", "4e", 0.2351, 0.0817, 0.4212], ["H", "4e", -0.0012, 0.1904, 0.8073], ["H", "4e", 0.0622, 0.6998, 0.4581], ["H", "4e", 0.2951, 0.7168, 0.0109], ["H", "4e", 0.3613, 0.0982, 0.9194], ["H", "4e", 0.332, 0.6794, 0.2581], ["H", "4e", 0.4795, 0.5499, 0.6558], ["C", "4e", 0.0237, 0.2258, 0.9455], ["C", "4e", 0.0963, 0.5221, 0.4962], ["C", "4e", 0.2449, 0.2232, 0.0528], ["C", "4e", 0.2342, 0.5966, 0.0219], ["C", "4e", 0.2334, 0.6772, 0.1048], ["O", "4e", 0.0328, 0.6964, 0.1002], ["O", "4e", 0.0703, 0.5649, 0.9361], ["O", "4e", 0.083, 0.5703, 0.3577], ["O", "4e", 0.2519, 0.506, 0.6318], ["O", "4e", 0.309, 0.1588, 0.1301], ["O", "4e", 0.3471, 0.2173, 0.555], ["O", "4e", 0.3862, 0.0731, 0.8007], ["O", "4e", 0.3986, 0.5628, 0.0399]], "relaxed_in": "r²SCAN+rVV10", "starting_structure": "a measured one from the Crystallography Open Database"}, "ground_state": {"method": "r²SCAN+rVV10", "program": "our DFT code", "energy_above_hull_meV_per_atom": 126, "magnetic_order": "none"}, "notes_on_the_results": {"notes": ["Charges from +3 to −1 were calculated, in a supercell of 240 atoms whose images lie 10.9 Å apart. There, at one mean-value k-point, away from Γ, VASP relaxed ten defect structures with PBEsol, and then, with r²SCAN+rVV10, the best at each charge that the defect held. A relaxation stops, often at its first step in the second functional, once it is predicted to gain under 4 meV more in the first or 8 meV in the second, and that gain is counted. One that runs out of steps may have up to 50 meV left. The size correction (after Kumagai and Oba) uses a static permittivity of 5.5 to 6.7 by axis. Of the two sites on which it settled, it is on the one that is lowest at a charge of +1, by 2.73 eV in PBEsol. Its other charges were started only there, and on another site its levels may differ. Of the six sites that H has, only three were calculated.", "Aligned by the mean electrostatic potential, HSE06's valence-band top lies 0.80 eV below r²SCAN+rVV10's, and its conduction-band bottom 0.58 eV above r²SCAN+rVV10's, whose gap is 4.16 eV with the supercell's settings. Unless it is said below, a deep level stays put while those edges move, so its depth changes by that edge's shift.", "At a charge of +1, its nearest C (at first 1.10 Å away) moves about 0.25 Å outwards. At a charge of 0, with one unpaired electron and 58% of the atoms' spin on one C, one H atom nearby moves 1.1 Å, to lie between two empty sites, and then has 1 C at 1.09 Å. At a charge of −1, its nearest C (at first 1.10 Å away) moves by under 0.05 Å on average.", "By these energies the crystal can't form from H₂ and O₂ at 1000 K and 1 bar (−0.71 eV for H and −1.10 eV for O), so, of the growths that its competing phases allow, the one that needs the least of those gases is taken, whether or not it is the best. These energies put the crystal 126 meV per atom above its competing phases of other formulas, so it is taken as level with them, which narrows the chemical potentials' range or fixes them.", "At a charge of −1 the defect can capture a hole from the valence-band top, which frees 3.67 eV. The energy that the atoms then give to phonons is too sensitive to the small forces that were left on the initial structure, so it isn't given, and nor is what follows from it. Any error in HSE06's gap passes into these energies. The hole is taken from its band's edge, though by this method it first traps itself in this crystal, by 1.24 eV, which would lower the zero-phonon line by as much.", "It didn't settle on every site, so a lower one may have been missed.", "With the Fermi level less than 0.35 eV above the valence-band top, or less than 0.78 eV below the conduction-band bottom, its energy is below zero, so it would form until it had pushed the Fermi level back. No growth is in equilibrium with so unstable a crystal. Its own atoms' chemical potentials are on average 0.13 eV higher than those that are used, and one element's may be many times that, which would shift the formation energies, but not the levels.", "Only the nearest neighbours are listed, so longer bonds may be left out. HSE06 often makes so wide a gap too narrow, by a few tenths of an eV or, in the widest, by over 2 eV, so levels may lie further from one edge or both than is given, and one just inside the true gap may be missed. The edges' error also passes into the formation energies of charged states, and of those with a shallow or localised carrier."], "on_the_method": {"known_error": "This sort of defect wasn't checked systematically, but donors' levels deeper than 0.1 eV were 0.4 eV from measured ones on average, and anion vacancies' 0.6 eV; formation energies were 0.5 eV off for Schottky and Frenkel pairs, nearly all in halides, and a like calculation of neutral oxygen vacancies was 0.8 eV off."}}, "run_times": {"this_property": ["Our DFT code, r²SCAN single point, 2 runs (80 atoms): 10 s (12 k-points) and 21 s (60 k-points) on 16 vCPUs (AMD EPYC).", "Our DFT code, r²SCAN single point with band energies, 3 runs (80 atoms): from 16 s (12 k-points, bands at 12 k-points) to 27 s (12 k-points, bands at 42 k-points) on 16 vCPUs (AMD EPYC), summing to 61 s.", "Our DFT code, HSE06 single point with band energies (80 atoms, 10 k-points, bands at 1 k-point): 4.2 min on 32 vCPUs (AMD EPYC).", "Our DFT code, r²SCAN DFPT Γ-point phonons, permittivity and Born charges with their ground state (80 atoms, 12 k-points, further k-points of its own for the field's response): 5.2 min on 16 vCPUs (AMD EPYC).", "pydefect, finite-size charge corrections, 11 runs: 3 to 7 s each on 4 vCPUs, summing to 51 s.", "Its runs, timed or not, include those on the perfect crystal, and any on an element, but not those behind its hull of competing phases."]}}